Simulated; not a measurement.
{"formula": "Pt2Al", "space_group": "Pnma", "property": "core-level shift in X-ray photoemission", "of": {"line": "Pt 4f", "reference": "platinum, in space group 225"}, "method": {"name": "r²SCAN without spin–orbit coupling, with a core electron lifted to the Fermi level on one atom in a supercell of 48 atoms, and the valence electrons relaxed (ΔSCF). Our own script subtracts the reference crystal's result", "program": "VASP 6.6.1", "known_error": "In our tests on 43 lines of metals it missed the measured shifts by 0.3 eV on average, and Pd's and Pt's in intermetallics were about 0.6 too high."}, "notes": ["The sites of Pt are numbered as the structure lists them, and a value without a site is the mean over its atoms.", "A positive shift is a higher binding energy than the reference's. The initial-state part is from the level's depth in the ground state, and the screening part is positive where the hole is screened less well than in the reference. Satellites, vibrations and surfaces are left out.", "The level's depth is from the crystal's own cell, and the screening part from two runs of the supercell with the same settings, with the hole and without. There the hole's atom is a species of its own, and the others may have softer PAW files.", "The reference was calculated at its measured structure."], "structure": {"cell": {"a": 5.419, "b": 4.07, "c": 7.94}, "sites": [["Pt", "4c", 0.0455, 0.25, 0.2092], ["Pt", "4c", 0.1594, 0.25, 0.5684], ["Al", "4c", 0.1893, 0.25, 0.8962]], "relaxed_in": "r²SCAN", "starting_structure": "a calculated one from the Materials Project"}, "values": {"binding_energy_from_the_fermi_level_eV": 71.68, "binding_energy_shift_eV": 0.61, "initial_state_part_eV": 0.03, "screening_part_eV": 0.58, "binding_energy_from_the_fermi_level_by_site_eV": {"Pt1": 71.63, "Pt2": 71.73}, "binding_energy_shift_by_site_eV": {"Pt1": 0.56, "Pt2": 0.66}, "initial_state_part_by_site_eV": {"Pt1": 0.01, "Pt2": 0.05}, "screening_part_by_site_eV": {"Pt1": 0.56, "Pt2": 0.6}, "counted_from": "the Fermi level", "reference_counted_from": "the Fermi level"}, "ground_state": {"method": "r²SCAN", "program": "our DFT code", "energy_above_hull_meV_per_atom": 0, "magnetic_order": "none"}, "run_times": {"this_property": ["VASP, r²SCAN ground state with its core levels, 2 runs: 17 s (1 atom, 24×24×24 k-mesh) and 2.0 min (12 atoms, 500 k-points) on 16 vCPUs (AMD EPYC).", "VASP, r²SCAN ΔSCF core-level binding energy from a ground state and a core-hole run, 3 runs: from 4.8 min (27 atoms, 4×4×4 k-mesh) to 12 min (48 atoms, 32 k-points) on 16 vCPUs (AMD EPYC), summing to 28 min.", "Together these used 8.1 vCPU-hours.", "Its runs, timed or not, include those on its reference."]}}